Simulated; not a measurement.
{"formula": "Ba3Bi2MnO9", "space_group": "P-3m1", "property": "relaxed structure and formation energy", "method": {"name": "r²SCAN+U (U = 1.7 eV on Mn)", "program": "dft", "known_error": "On oxides and halides with a U in our tests, it missed measured formation enthalpies by 0.03 eV per atom and volumes by 1% on average. Its competing phases and elements may have used any of our builds. Put on one zero, their energies agreed within 0.13 meV per atom in nine of ten, but about one magnetic run in fifty ended in another state."}, "notes": ["A learned potential took the relaxation's first steps, and DFT finished it. No distortion of lower symmetry was looked for, except any that an order of spins or orbitals brings, so the crystal may be unstable against one.", "The values with spin–orbit coupling rest on a further run, with no atom moved and the spins started along c. All the others leave it out. In our tests on four compounds of Pb, formation energies lay 0.12 eV per atom below measured enthalpies on average without the coupling, and 0.03 below with it.", "The hull is built from a list of measured and predicted phases of these elements, in the same method. Most of those were relaxed by a learned potential and then loosely by DFT, which in a few left the potential's cell as it was.", "The energies of the metals with a U, and of O₂, F₂ and Cl₂, each have a shift that is fitted to measured formation enthalpies.", "The states at the Fermi level are averaged over about 0.1 eV.", "A label such as Ba1 counts that element's sites, in the structure's order.", "The formation energy is relative to bcc Ba, rhombohedral Bi, Mn's fitted energy and O₂'s fitted energy.", "A non-collinear magnetic order, of which none was calculated, may be lower.", "r²SCAN+U can choose the wrong magnetic order, or give one to a crystal that really has none."], "caution": "Some of these results are doubtful; see the notes after them.", "values": {"formation_energy_eV_per_atom": -2.194, "energy_above_hull_meV_per_atom": 41, "band_gap_eV": 0.0, "states_at_fermi_level_per_eV_per_atom": 0.07, "unenhanced_sommerfeld_coefficient_mJ_per_K2_per_mol_of_atoms": 0.17, "density_g_per_cm3": 7.67, "volume_Å3_per_atom": 14.85, "magnetic_order": "antiferromagnetic", "kind_of_order_is_decided_in_this_method": true, "net_moment_μB_per_formula_unit": 0.0, "formation_energy_with_spin_orbit_eV_per_atom": -2.13, "band_gap_with_spin_orbit_eV": 0.0, "states_at_fermi_level_with_spin_orbit_per_eV_per_atom": 0.07, "dimensions_of_bonding": 3, "is_polar": false, "nearest_neighbours_Å": {"Mn–O": 1.99, "Bi–O": 2.15, "Ba–O": 2.94}, "neighbours": {"Ba1": "12 O (6 at 2.97 and 6 at 2.98 Å) [BaO₁₂ cuboctahedron]", "Ba2": "12 O (3 at 2.94, 6 at 2.97 and 3 at 3.01 Å) [BaO₁₂ cuboctahedron]", "Bi": "6 O (3 at 2.15 and 3 at 2.16 Å) [BiO₆ octahedron]", "Mn": "6 O at 1.99 Å [MnO₆ octahedron]", "O1": "2 Bi at 2.16 Å (180° apart) and 4 Ba (2 at 2.97 and 2 at 3.01 Å)", "O2": "1 Mn at 1.99 Å, 1 Bi at 2.15 Å (Mn–O–Bi 178°) and 4 Ba (1 at 2.94, 2 at 2.97 and 1 at 2.98 Å)"}, "shortest_distances_of_other_pairs_Å": {"Ba–Bi": 3.51, "Ba–Mn": 3.62}, "lowest_mixture_of_other_formulas": [{"formula": "BaBiO3", "space_group": "C2/m", "share_of_atoms": 0.667, "formation_energy_eV_per_atom": -2.083, "structure_is_from": "the Materials Project"}, {"formula": "BaMnO3", "space_group": "P6_3mc", "share_of_atoms": 0.333, "formation_energy_eV_per_atom": -2.539, "structure_is_from": "the Materials Project"}], "energy_above_that_mixture_meV_per_atom": 41}, "structure": {"cell": {"a": 5.937, "c": 7.298}, "sites": [["Ba", "1a", 0, 0, 0], ["Ba", "2d", "1/3", "2/3", 0.3387], ["Bi", "2d", "1/3", "2/3", 0.8199], ["Mn", "1b", 0, 0, 0.5], ["O", "3e", 0.5, 0, 0], ["O", "6i", 0.1584, 0.8416, 0.6577]], "relaxed_in": "r²SCAN+U (U = 1.7 eV on Mn)", "before_relaxation": {"source": "a calculated one from the Open Quantum Materials Database", "space_group": "P-3m1", "cell": {"a": 5.93, "c": 7.289}, "sites": [["Ba", "1a", 0, 0, 0], ["Ba", "2d", "1/3", "2/3", 0.3378], ["Bi", "2d", "1/3", "2/3", 0.8198], ["Mn", "1b", 0, 0, 0.5], ["O", "3e", 0.5, 0, 0], ["O", "6i", 0.1581, 0.8419, 0.6567]]}}, "notes_on_the_results": {"notes": ["Through its 12 O, Ba1 shares faces with 6 Ba, 6 Bi and 2 Mn, and corners with 12 Ba. Through its 12 O, Ba2 shares faces with 6 Ba, 5 Bi and 3 Mn, and corners with 12 Ba. Through its 6 O, Bi shares faces with 8 Ba, and corners with 3 Bi (Bi–O–Bi 180°) and 3 Mn. Through its 6 O, Mn shares faces with 8 Ba, and corners with 6 Bi.", "No other structure of this formula was found to lie lower.", "In its magnetic order, a distortion strains the crystal by up to 0.3% and shifts atoms by up to 0.03 Å, which is averaged out in the structure that is given. Before that averaging, Mn has 6 O (4 at 1.98 and 2 at 2.02 Å).", "Occupations of the d shells' natural orbitals, out of 1 for each spin, with U = 1.7 eV on Mn: Mn, majority 0.99 × 3, 0.72, 0.61 and minority 0.23, 0.21, 0.09 × 3.", "The electrons with a U may settle in several states, and this is the lowest that a search found in this cell.", "With spin–orbit coupling it has no gap, as the last band that the electrons could fill and the next overlap by at least 0.40 eV. Without it there is none, as they overlap by at least 0.43 eV. The two overlaps come from different k-points, so a change in them needn't all be the coupling's.", "The crystal comes out as a metal with its U, which suits insulators: a U favours moments, and an order of charges or orbitals that would open a gap can be missed."]}, "run_times": {"relaxation_and_ground_state": ["The learned potential PET-OMat, first guess at the structure, which DFT may not use (15 atoms): 8 s on 4 vCPUs (AMD EPYC).", "r²SCAN+U single point, 9 runs (spin-polarised): from 14 s to 32 s (both of those: 15 atoms, 4×4×4 k-mesh) on 4 vCPUs (AMD EPYC), summing to 3.7 min.", "r²SCAN+U single point, 6 runs (spin-polarised): from 13 s (30 atoms, 72 k-points, light settings) to 52 s (30 atoms, 225 k-points) on 16 vCPUs (AMD EPYC), summing to 2.4 min.", "r²SCAN+U search for the lowest filling of the orbitals, 2 runs (spin-polarised, light settings): 13 s (30 atoms, 9 k-points) and 77 s (15 atoms, 18 k-points) on 4 vCPUs (AMD EPYC).", "r²SCAN+U relaxation, 2 runs (spin-polarised): 20 s (15 atoms, 240 k-points, 5 steps) and 58 s (30 atoms, 108 k-points, 6 steps) on 16 vCPUs (AMD EPYC).", "r²SCAN+U single point with band energies (30 atoms, 225 k-points, bands at 180 k-points, spin-polarised): 1.9 min on 16 vCPUs (AMD EPYC).", "r²SCAN+U single point with density of states (30 atoms, 45 k-points, 360-point k-mesh for the density of states, spin-polarised): 53 s on 16 vCPUs (AMD EPYC).", "r²SCAN+U+SOC single point with density of states (30 atoms, 45 k-points, 360-point k-mesh for the density of states): 9.4 min on 32 vCPUs (AMD EPYC).", "r²SCAN+U+SOC single point with band energies (30 atoms, 45 k-points, bands at 13 k-points): 61 s on 16 vCPUs (AMD EPYC).", "Together these used 7.4 vCPU-hours."]}}